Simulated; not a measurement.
{"formula": "FeNi3Ga2", "space_group": "P-3m1", "property": "relaxed structure and formation energy", "method": {"name": "r²SCAN", "program": "dft", "known_error": "On magnetic metals in our tests, it missed measured formation enthalpies by 0.08 eV per atom and volumes by 2% on average. Its competing phases and elements may have used any of our builds. Put on one zero, their energies agreed within 0.13 meV per atom in nine of ten, but about one magnetic run in fifty ended in another state."}, "notes": ["A learned potential took the relaxation's first steps, and DFT finished it. No distortion of lower symmetry was looked for, except any that an order of spins or orbitals brings, so the crystal may be unstable against one.", "The hull is built from a list of measured and predicted phases of these elements, in the same method. Most of those were relaxed by a learned potential and then loosely by DFT, which in a few left the potential's cell as it was.", "In our tests the cohesive energies of 22 transition metals missed by 0.4 eV per atom on average, and a compound carries its elements' errors in proportion.", "The states at the Fermi level are averaged over about 0.1 eV.", "A label such as Ni1 counts that element's sites, in the structure's order.", "The formation energy is relative to ferromagnetic bcc Fe, ferromagnetic fcc Ni and α-Ga.", "Our list of phases has no other structure of this formula, so none was compared.", "r²SCAN puts the magnetic metals Cr, Fe and Co too low in energy beside many of their compounds, so one that has been made can seem unstable, most of all where that element is among its competing phases. In our tests, the formation energies of CoSb, Co₂P, Zr₂Co, HfCo₂, FeGe, FeSi and Cr₃Si lay about 0.1 to 0.2 eV per atom above measured ones, but those of Pt's alloys with Cr or Fe (CrPt₃, FePt, FePt₃ and Fe₃Pt) lay about as far below.", "r²SCAN can give a metal moments that are too large, or that the real one lacks, and can choose the wrong order."], "structure": {"cell": {"a": 4.036, "c": 4.986}, "sites": [["Fe", "1a", 0, 0, 0], ["Ni", "1b", 0, 0, 0.5], ["Ni", "2d", "1/3", "2/3", 0.1707], ["Ga", "2d", "1/3", "2/3", 0.6784]], "relaxed_in": "r²SCAN", "before_relaxation": {"source": "a calculated one from the Alexandria database", "space_group": "P-3m1", "cell": {"a": 4.083, "c": 5.023}, "sites": [["Fe", "1a", 0, 0, 0], ["Ni", "1b", 0, 0, 0.5], ["Ni", "2d", "1/3", "2/3", 0.1732], ["Ga", "2d", "1/3", "2/3", 0.6824]]}}, "values": {"formation_energy_eV_per_atom": -0.288, "energy_above_hull_meV_per_atom": 25, "cohesive_energy_eV_per_atom": 4.34, "band_gap_eV": 0.0, "states_at_fermi_level_per_eV_per_atom": 0.6, "unenhanced_sommerfeld_coefficient_mJ_per_K2_per_mol_of_atoms": 1.42, "density_g_per_cm3": 8.77, "volume_Å3_per_atom": 11.72, "magnetic_order": "antiferromagnetic", "kind_of_order_is_decided_in_this_method": true, "net_moment_μB_per_formula_unit": 0.0, "dimensions_of_bonding": 3, "is_polar": false, "nearest_neighbours_Å": {"Ni–Ga": 2.45, "Fe–Ni": 2.48}, "neighbours": {"Fe": "8 Ni (6 at 2.48 and 2 at 2.49 Å) and 6 Ga at 2.83 Å", "Ni1": "2 Fe at 2.49 Å, 6 Ga at 2.49 Å and 6 Ni at 2.85 Å", "Ni2": "5 Ga (4 at 2.45 and 1 at 2.53 Å), 3 Fe at 2.48 Å and 6 Ni (3 at 2.85 and 3 at 2.89 Å)", "Ga": "8 Ni (4 at 2.45, 3 at 2.49 and 1 at 2.53 Å) and 3 Fe at 2.83 Å"}, "shortest_distances_of_other_pairs_Å": {"Ga–Ga": 2.93}, "lowest_mixture_of_other_formulas": [{"formula": "Ni13Ga9", "space_group": "C2/m", "share_of_atoms": 0.802, "formation_energy_eV_per_atom": -0.376, "structure_is_from": "the Materials Project"}, {"formula": "Fe8Ni", "space_group": "I4/mmm", "share_of_atoms": 0.188, "formation_energy_eV_per_atom": -0.044, "structure_is_from": "Alexandria"}, {"formula": "NiGa", "space_group": "P6/mmm", "share_of_atoms": 0.01, "formation_energy_eV_per_atom": -0.402, "structure_is_by_analogy": true}], "energy_above_that_mixture_meV_per_atom": 25}, "notes_on_the_results": {"notes": ["The NiGa in the mixture lies 41 meV per atom below a measured form, which is in space group Pm-3m (COD 1523760)."]}, "run_times": {"relaxation_and_ground_state": ["The learned potential PET-OMat, first guess at the structure, which DFT may not use (6 atoms): 10 s on 4 vCPUs (AMD EPYC).", "r²SCAN single point, 7 runs: from 6 s (6 atoms, 144 k-points, spin-polarised) to 25 s (12 atoms, 400 k-points, spin-polarised, light settings) on 4 vCPUs (AMD EPYC), summing to 1.8 min.", "r²SCAN single point, 5 runs (spin-polarised): from 10 s (12 atoms, 400 k-points, light settings) to 45 s (24 atoms, 288 k-points, light settings) on 16 vCPUs (AMD EPYC), summing to 2.0 min.", "r²SCAN relaxation, 3 runs (spin-polarised): from 5 s (6 atoms, 486 k-points, 6 steps) to 28 s (12 atoms, 288 k-points, 6 steps) on 16 vCPUs (AMD EPYC), summing to 44 s.", "r²SCAN single point with band energies (12 atoms, 576 k-points, bands at 206 k-points, spin-polarised): 26 s on 16 vCPUs (AMD EPYC).", "Together these used 59 vCPU-minutes."]}}